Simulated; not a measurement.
{"formula": "Ni2As2O7", "space_group": "P1", "property": "band gap and magnetic moments under pressure", "method": {"name": "r²SCAN+U (U = 2.4 eV on Ni), from cells of slightly less and more volume with the shape and atoms relaxed, at 0 K", "program": "dft", "known_error": "In our tests of r²SCAN on nine mostly stiff crystals without moments, the gap's dE/d ln V was on average 1.0 eV from the measured one and its dE/dP 7 meV per GPa, though a soft crystal's error per GPa can be many times that, and those tests say nothing of a magnet's slopes."}, "notes": ["The remaining notes are on the crystal's structure and ground state.", "In our tests on oxides of divalent Mn or Ni, the gap in r²SCAN with a U was mostly too narrow, by up to 1.8 eV.", "r²SCAN+U can choose the wrong magnetic order, or give one to a crystal that really has none."], "caution": "Some of these results are doubtful; see the notes after them.", "values": {"gap_slope_with_pressure_meV_per_GPa": null, "gap_slope_with_log_volume_eV": null, "least_direct_gap_slope_with_log_volume_eV": -0.51, "log_moment_slope_with_log_volume": 0.03, "hydrostatic_bulk_modulus_GPa": 119}, "structure": {"cell": {"a": 5.294, "b": 7.582, "c": 10.19, "alpha": 72.62, "beta": 75.91, "gamma": 84.98}, "sites": [["Ni", "1a", 0, 0, 0], ["Ni", "1a", 0.1284, 0.6005, 0.2111], ["Ni", "1a", 0.279, 0.7129, 0.6582], ["Ni", "1a", 0.4384, 0.3354, 0.8722], ["Ni", "1a", 0.6323, 0.3612, 0.3342], ["Ni", "1a", 0.7847, 0.9499, 0.5443], ["As", "1a", 0.1902, 0.1659, 0.2259], ["As", "1a", 0.2452, 0.1407, 0.6584], ["As", "1a", 0.548, 0.7819, 0.9005], ["As", "1a", 0.5685, 0.7994, 0.3106], ["As", "1a", 0.8567, 0.5075, 0.5628], ["As", "1a", 0.8785, 0.4155, 0.9872], ["O", "1a", 0.0022, 0.6994, 0.5557], ["O", "1a", 0.0336, 0.3303, 0.6489], ["O", "1a", 0.0837, 0.9769, 0.6336], ["O", "1a", 0.1285, 0.513, 0.8534], ["O", "1a", 0.1627, 0.2074, 0.0559], ["O", "1a", 0.2702, 0.7853, 0.0219], ["O", "1a", 0.2879, 0.122, 0.821], ["O", "1a", 0.3479, 0.3384, 0.2384], ["O", "1a", 0.3862, 0.975, 0.2235], ["O", "1a", 0.4152, 0.6116, 0.3169], ["O", "1a", 0.5206, 0.8333, 0.7307], ["O", "1a", 0.5251, 0.188, 0.5349], ["O", "1a", 0.5418, 0.8256, 0.471], ["O", "1a", 0.5541, 0.4804, 0.6655], ["O", "1a", 0.6, 0.5413, 0.9341], ["O", "1a", 0.7487, 0.2241, 0.9739], ["O", "1a", 0.8064, 0.8709, 0.9142], ["O", "1a", 0.8681, 0.4713, 0.1384], ["O", "1a", 0.8698, 0.8316, 0.2074], ["O", "1a", 0.8774, 0.4878, 0.4006], ["O", "1a", 0.9045, 0.121, 0.342]], "relaxed_in": "r²SCAN+U (U = 2.4 eV on Ni)", "starting_structure": "a measured one from the Crystallography Open Database"}, "ground_state": {"method": "r²SCAN+U", "program": "dft", "energy_above_hull_meV_per_atom": 25, "band_gap_eV": 3.22, "magnetic_order": "antiferromagnetic"}, "notes_on_the_results": {"notes": ["With 2% less and more volume (steps of 0.02 in ln V), and the shape and atoms relaxed, in the same magnetic order, the pressure changes by +2.47 and −2.27 GPa, which is a bulk modulus of 119 GPa. Each 1% of volume changes a by 0.39%, b by 0.37% and c by 0.20%, and the angles too.", "The r²SCAN+U gap changes by +13 meV when squeezed and by −32 meV when stretched. Those make no single slope. The squeezed side alone gives a dE/d ln V of −0.63 eV and the stretched side −1.62, and neither counts as a result.", "The least direct gap changes by +8 meV when squeezed and by −13 meV when stretched, so its dE/d ln V is −0.51 eV and its dE/dP is 4.3 meV per GPa. The two sides differ, so that slope is rough.", "The integral of the spin density's size, which is 0.36 μB per atom, changes by −0.06% when squeezed and by +0.05% when stretched, so d ln m/d ln V is 0.03.", "A slope of under 1 eV in the volume is within the method's error, so even its sign is unsure."]}, "run_times": {"this_property": ["r²SCAN+U relaxation in a fixed cell, 9 runs (66 atoms, 64 k-points, spin-polarised): from 6.0 min (4 steps) to 8.6 min (5 steps) on 16 vCPUs (AMD EPYC), summing to 66 min.", "r²SCAN+U single point with band energies, 3 runs (66 atoms, 64 k-points, bands at 58 k-points, spin-polarised): 5.4 to 6.3 min each on 16 vCPUs (AMD EPYC), summing to 17 min.", "Together these used 22 vCPU-hours."]}}